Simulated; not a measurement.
{"formula": "Zr10Sn7", "space_group": "P-31m", "property": "Mössbauer parameters", "of": {"nucleus": "119Sn"}, "method": {"name": "r²SCAN", "program": "dft", "known_error": "In our tests its isomer shifts missed 27 measured ones by 0.12 mm/s on average, and its splittings were typically a quarter off, and too large for tin(II)."}, "notes": ["The parameters are for atoms at rest. Velocities are for the γ ray of 23.87 keV. The splitting has the sign of eQVzz, for the excited level's tabulated quadrupole moment Q of −132 mb (Stone, IAEA, INDC(NDS)-0833, 2021). A site's number counts its element's sites in the structure's order.", "The isomer shift is against CaSnO₃ or SnO₂, from the density at the nucleus by a straight line that is fitted to the measured shifts of 27 sites. How well it ranks similar crystals hasn't been tested.", "Spin–orbit coupling is left out, which can move the gradients at and beside Sn. In our tests it moved some heavy elements' by next to nothing, and Bi's in Bi₂Se₃ by over half."], "values": {"sites": {"Sn1": {"isomer_shift_mm_per_s": 1.96, "quadrupole_splitting_mm_per_s": 0.32, "Vzz_1e21_V_per_m2": -3.82, "asymmetry": 0, "Vzz_axis": "along c"}, "Sn2": {"isomer_shift_mm_per_s": 1.68, "quadrupole_splitting_mm_per_s": -0.82, "Vzz_1e21_V_per_m2": 9.29, "asymmetry": 0.6, "Vzz_axis": "towards a neighbouring Zr"}}, "mean_isomer_shift_mm_per_s": 1.72}, "structure": {"cell": {"a": 8.666, "c": 5.933}, "sites": [["Zr", "2c", "1/3", "2/3", 0], ["Zr", "2d", "1/3", "2/3", 0.5], ["Zr", "6k", 0.2682, 0, 0.2669], ["Sn", "1a", 0, 0, 0], ["Sn", "6k", 0.3871, 0, 0.7567]], "relaxed_in": "r²SCAN", "starting_structure": "a calculated one from the Materials Project"}, "ground_state": {"method": "r²SCAN", "program": "dft", "energy_above_hull_meV_per_atom": 4, "magnetic_order": "none"}, "notes_on_the_results": {"notes": ["By Löwdin's projections, Sn1's valence shell holds 1.33 s and 3.07 p electrons, of which the p orbital along the axis of Vzz holds 1.11 electrons, and the two across it 0.98 each on average; Sn2's valence shell holds 1.33 s and 3.14 p electrons, of which the p orbital along the axis of Vzz holds 0.99 electrons, and the two across it 1.08 each on average. These counts move charge from anions to cations, so they compare only between sites with like neighbours, and to about 0.03 electron. In our tests an imbalance of under 0.2 electron followed the gradient poorly. In a few test crystals an s electron was worth about +3.6 mm/s of shift, and a p electron −0.4."]}, "run_times": {"this_property": ["r²SCAN single point with electric field gradients, 2 runs (17 atoms): 15 s (324 k-points) and 22 s (588 k-points) on 16 vCPUs (AMD EPYC).", "r²SCAN single point (17 atoms, 324 k-points): 21 s on 16 vCPUs (AMD EPYC).", "Together these used 15 vCPU-minutes."]}}